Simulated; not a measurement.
{"formula": "MgTi2VO6", "space_group": "R3", "property": "relaxed structure and formation energy", "method": {"name": "r²SCAN+U (U = 1.4 eV on Ti and 1 eV on V)", "program": "dft", "known_error": "On oxides and halides with a U in our tests, it missed measured formation enthalpies by 0.03 eV per atom and volumes by 1% on average. Its competing phases and elements may have used any of our builds. Put on one zero, their energies agreed within 0.13 meV per atom in nine of ten, but about one magnetic run in fifty ended in another state."}, "notes": ["A learned potential took the relaxation's first steps, and DFT finished it. No distortion of lower symmetry was looked for, except any that an order of spins or orbitals brings, so the crystal may be unstable against one.", "The hull is built from a list of measured and predicted phases of these elements, in the same method. Most of those were relaxed by a learned potential and then loosely by DFT, which in a few left the potential's cell as it was.", "The energies of the metals with a U, and of O₂, F₂ and Cl₂, each have a shift that is fitted to measured formation enthalpies.", "A label such as Ti1 counts that element's sites, in the structure's order.", "The formation energy is relative to hcp Mg, Ti's fitted energy, V's fitted energy and O₂'s fitted energy.", "Our list of phases has no other structure of this formula, so none was compared.", "Its gap is called direct or indirect in the zone of the magnetic cell, which is twice as large as the crystal's primitive cell and folds its bands.", "In our tests on oxides, the gap in r²SCAN with a U missed measured ones by 0.5 eV on average, and was about as often too wide as too narrow.", "r²SCAN+U can choose the wrong magnetic order, or give one to a crystal that really has none."], "structure": {"cell": {"a": 5.081, "c": 13.844}, "sites": [["Mg", "3a", 0, 0, 0], ["Ti", "3a", 0, 0, 0.2099], ["Ti", "3a", 0, 0, 0.712], ["V", "3a", 0, 0, 0.5062], ["O", "9b", 0.0368, 0.3459, 0.2734], ["O", "9b", 0.0428, 0.6947, 0.7727]], "relaxed_in": "r²SCAN+U (U = 1.4 eV on Ti and 1 eV on V)", "before_relaxation": {"source": "a calculated one from the Alexandria database", "space_group": "R3", "cell": {"a": 5.139, "c": 14.02}, "sites": [["Mg", "3a", 0, 0, 0], ["Ti", "3a", 0, 0, 0.2114], ["Ti", "3a", 0, 0, 0.713], ["V", "3a", 0, 0, 0.5053], ["O", "9b", 0.0363, 0.3426, 0.2732], ["O", "9b", 0.0453, 0.6991, 0.7721]]}}, "values": {"formation_energy_eV_per_atom": -3.057, "energy_above_hull_meV_per_atom": 21, "band_gap_eV": 0.97, "gap_is_direct": false, "least_direct_gap_eV": 1.05, "density_g_per_cm3": 4.3, "volume_Å3_per_atom": 10.32, "magnetic_order": "antiferromagnetic", "kind_of_order_is_decided_in_this_method": true, "net_moment_μB_per_formula_unit": 0.0, "dimensions_of_bonding": 3, "is_polar": true, "nearest_neighbours_Å": {"Ti–O": 1.87, "Mg–O": 2.03, "V–O": 2.09}, "neighbours": {"Mg": "6 O (3 at 2.03 and 3 at 2.14 Å) [MgO₆ octahedron, angles 78 to 104°]", "Ti1": "6 O (3 at 1.89 and 3 at 2.12 Å) [TiO₆ octahedron, uneven bonds, angles 79 to 100°]", "Ti2": "6 O (3 at 1.87 and 3 at 2.14 Å) [TiO₆ octahedron, uneven bonds, angles 79 to 101°]", "V": "6 O (3 at 2.09 and 3 at 2.10 Å) [VO₆ octahedron, angles 81 to 102°]", "O1": "2 Ti at 1.89 and 2.14 Å, 1 Mg at 2.03 Å and 1 V at 2.10 Å", "O2": "2 Ti at 1.87 and 2.12 Å, 1 V at 2.09 Å and 1 Mg at 2.14 Å"}, "shortest_distances_of_other_pairs_Å": {"Ti–V": 2.85, "Mg–Ti": 2.91, "Mg–V": 3.68, "Ti–Ti": 3.71}, "lowest_mixture_of_other_formulas": [{"formula": "MgTiO3", "space_group": "R-3", "share_of_atoms": 0.5, "formation_energy_eV_per_atom": -3.251, "structure_is_from": "the Materials Project"}, {"formula": "TiVO3", "space_group": "R-3", "share_of_atoms": 0.5, "formation_energy_eV_per_atom": -2.905, "structure_is_from": "the Materials Project"}], "energy_above_that_mixture_meV_per_atom": 21}, "notes_on_the_results": {"notes": ["Through its 6 O, Mg shares a face with 1 Ti, edges with 3 Ti, and corners with 3 Ti and 6 V. Through its 6 O, Ti1 shares a face with 1 Mg, edges with 3 V, and corners with 3 Mg and 6 Ti (Ti–O–Ti 137°). Through its 6 O, Ti2 shares a face with 1 V, edges with 3 Mg, and corners with 6 Ti (Ti–O–Ti 137°) and 3 V. Through its 6 O, V shares a face with 1 Ti, edges with 3 Ti, and corners with 6 Mg and 3 Ti.", "Occupations of the d shells' natural orbitals, out of 1 for each spin, with U = 1.4 eV on Ti and 1 eV on V: Ti1, majority 0.29 × 2, 0.21 × 2, 0.20 and minority 0.28 × 2, 0.16, 0.15 × 2; Ti2, majority 0.29 × 2, 0.20, 0.19 × 2 and minority 0.28 × 2, 0.19, 0.15 × 2; V, majority 0.93 × 2, 0.82, 0.18 × 2 and minority 0.15 × 2, 0.06, 0.05 × 2."]}, "run_times": {"relaxation_and_ground_state": ["The learned potential PET-OMat, first guess at the structure, which DFT may not use (10 atoms): 10 s on 4 vCPUs (AMD EPYC).", "r²SCAN+U single point, 3 runs (10 atoms): from 9 s (6×6×6 k-mesh, light settings) to 14 s (6×6×6 k-mesh, spin-polarised, light settings) on 4 vCPUs (AMD EPYC), summing to 36 s.", "r²SCAN+U single point, 6 runs (spin-polarised): from 7 s (20 atoms, 108 k-points, light settings) to 25 s (20 atoms, 256 k-points) on 16 vCPUs (AMD EPYC), summing to 86 s.", "r²SCAN+U relaxation, 2 runs (10 atoms, spin-polarised): 8 s (98 k-points, 6 steps) and 10 s (6×6×6 k-mesh, 2 steps) on 16 vCPUs (AMD EPYC).", "r²SCAN+U single point with band energies, 3 runs (20 atoms, 256 k-points, spin-polarised): from 19 s (bands at 19 k-points) to 74 s (bands at 120 k-points) on 16 vCPUs (AMD EPYC), summing to 2.0 min.", "Together these used 64 vCPU-minutes."]}}